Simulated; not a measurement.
{"formula": "CaAlGe", "space_group": "Pnma", "property": "plasma frequency and Fermi velocity", "method": {"name": "r²SCAN", "program": "The DFT code and BoltzTraP2 26.3.1", "known_error": "In our tests on 28 metals, its plasma frequencies missed the measured ones by 13% in the median and were mostly too high, most of all in the magnets Fe and FeSn, at 1.7 and 2.6 times the measured."}, "notes": ["BoltzTraP2 interpolated the bands from 2432 irreducible k-points. The sums over the Fermi surface are at 300 K, without spin–orbit coupling. The plasma frequency is Drude's, unscreened. All electrons are taken to have one mean free path λ, which isn't calculated. Correlations that make electrons heavier are left out."], "caution": "The crystal's structure or ground state is in some doubt; see the notes after the results.", "values": {"plasma_frequency_eV": 3.63, "rms_fermi_velocity_1e5_m_per_s": 6.18, "resistivity_times_mean_free_path_1e-16_ohm_m2": 25.0, "lowest_plasma_frequency_eV": 2.3, "highest_plasma_frequency_eV": 4.26, "resistivity_times_mean_free_path_along_best_axis_1e-16_ohm_m2": 19.1, "resistivity_times_mean_free_path_along_worst_axis_1e-16_ohm_m2": 53.2}, "structure": {"cell": {"a": 7.09, "b": 4.131, "c": 8.9}, "sites": [["Ca", "4c", 0.0228, 0.25, 0.1814], ["Al", "4c", 0.1404, 0.25, 0.5613], ["Ge", "4c", 0.2757, 0.25, 0.8992]], "relaxed_in": "r²SCAN", "starting_structure": "a calculated one from the Alexandria database"}, "ground_state": {"method": "r²SCAN", "program": "dft", "energy_above_hull_meV_per_atom": 60, "magnetic_order": "none"}, "notes_on_the_results": {"notes": ["The plasma frequency is 4.26 eV along c, 4.02 along b and 2.30 along a, with a root mean square of 3.63. On their own k-mesh, these sums have 0.29 states per eV and atom at the Fermi level.", "The resistivity times λ is 19.1 × 10⁻¹⁶ Ω m² along c, 20.4 along b and 53.2 along a, with a harmonic mean of 25.0.", "The remaining notes are on the crystal's structure and ground state.", "Another structure of this formula, one built by analogy with a form of CaGaGe, in space group P6_3/mmc, lies 42 meV per atom below the crystal."]}, "run_times": {"this_property": ["r²SCAN single point with band energies, 9 runs (12 atoms, 168 k-points): from 9 s (bands at 60 k-points) to 50 s (bands at 2,432 k-points) on 16 vCPUs (AMD EPYC), summing to 2.6 min.", "BoltzTraP2, band interpolation and Boltzmann transport, 5 runs (12 atoms, 4 bands): from 4 s (360 irreducible k-points) to 37 s (2,432 irreducible k-points) on 4 vCPUs (AMD EPYC), summing to 57 s.", "Together these used 45 vCPU-minutes."]}}